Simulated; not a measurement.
{"formula": "Bi2FeGaO6", "space_group": "P1", "property": "magnetic ordering temperature, exchange couplings and magnons", "method": {"name": "r²SCAN linear response, with a classical Monte Carlo", "program": "The DFT code and UppASD 6.0.2", "known_error": "On insulators it came within a fifth of the measured ordering temperature for 10 of 16 in our first test, but within a quarter for only 3 of 11 in a second, where it gave 0.5 to 5 times the measured one."}, "notes": ["The spins are turned slightly, with all the electrons free to relax, and the energy is mapped on E = −Σ J e·e over pairs of unit vectors, so a positive J favours parallel spins.", "The magnons are from linear spin-wave theory without anisotropy.", "The response is on a k-mesh of 80 points, with 212 empty bands and a smearing of 0.05 eV.", "The response leaves out the U with which the crystal was relaxed.", "The Curie–Weiss temperature is much rougher than an ordering temperature, and can have the wrong sign where couplings compete.", "A coupling's neighbours are the number of such pairs that an atom of its first site has, on average.", "With the same couplings, quantum spins S would have mean-field and Curie–Weiss temperatures (S + 1)/S times as large as these classical ones.", "For Cr, Mn, Fe and Ni, r²SCAN's couplings are about 1.1 to 1.7 times too strong (judging by Alaei et al., arXiv:2504.15764). Classical spins order too low, which partly hides that in the temperature.", "An element's sites are numbered as they come in the structure.", "The values leave out spin–orbit coupling.", "The remaining notes are on the crystal's structure and ground state.", "In our tests on oxides, the gap in r²SCAN with a U missed measured ones by 0.5 eV on average, and was about as often too wide as too narrow.", "With spin–orbit coupling a gap in r²SCAN+U is usually too narrow, so it needn't be nearer the real one than the gap without.", "r²SCAN+U can choose the wrong magnetic order, or give one to a crystal that really has none."], "values": {"neel_temperature_K": 136, "mean_field_temperature_K": 409, "curie_weiss_temperature_K": -419, "model_keeps_the_order": true, "magnon_bandwidth_meV": 44, "fastest_magnon_speed_km_per_s": 24, "slowest_magnon_speed_km_per_s": 6.5, "mean_spins_with_what_they_induce_μB": {"Fe": 4.87}, "chief_couplings": [{"pair": "Fe–Fe", "distance_Å": 3.81, "neighbours": 2, "spins": "opposed", "J_meV": -49.6}, {"pair": "Fe–Fe", "distance_Å": 6.0, "neighbours": 2, "spins": "opposed", "J_meV": -1.7}, {"pair": "Fe–Fe", "distance_Å": 6.05, "neighbours": 2, "spins": "opposed", "J_meV": -2.0}]}, "structure": {"cell": {"a": 3.812, "b": 5.996, "c": 6.049, "alpha": 75.39, "beta": 87.4, "gamma": 87.63}, "sites": [["Bi", "1a", 0, 0, 0], ["Bi", "1a", -0.0485, 0.5078, 0.5097], ["Fe", "1a", 0.5426, 0.5333, 0.0449], ["Ga", "1a", 0.5436, 0.0289, 0.5475], ["O", "1a", 0.0449, 0.0831, 0.6183], ["O", "1a", 0.0405, 0.6066, 0.1032], ["O", "1a", 0.5599, 0.3389, 0.3614], ["O", "1a", 0.5432, 0.8669, 0.8722], ["O", "1a", 0.5854, 0.8196, 0.3733], ["O", "1a", 0.592, 0.3549, 0.8374]], "relaxed_in": "r²SCAN+U (U = 2.5 eV on Fe)", "starting_structure": "a calculated one from the Materials Project"}, "ground_state": {"method": "r²SCAN+U", "program": "dft", "energy_above_hull_meV_per_atom": 20, "magnetic_order": "antiferromagnetic"}, "notes_on_the_results": {"notes": ["In this calculation it is an insulator. The moment on O6 (0.24 μB) counts as induced, and not as a spin.", "All of one atom's couplings add up to: Fe +106 meV. In such a sum each counts as positive where it favours this order. The model fades them out between 7 and 14 Å, and each sum is of the faded ones, though the chief couplings are given whole. In the model, parallel spins lie 107 meV per spin above this order, with the structure held.", "In the model this order is stable against every small turn, so no spiral, canting or other order lies lower."]}, "run_times": {"this_property": ["r²SCAN single point (20 atoms, 4×4×4 k-mesh, spin-polarised, light settings): 15 s on 16 vCPUs (AMD EPYC).", "r²SCAN single point with exchange couplings (20 atoms, 80 k-points, spin-polarised): 6.2 min on 16 vCPUs (AMD EPYC).", "UppASD, classical Heisenberg Monte Carlo temperature scan with the model's ground state and spin waves (2 spins and 84 couplings per cell, supercells of some thousands of spins): 17 s on 16 vCPUs (Intel Xeon).", "Together these used 1.8 vCPU-hours."]}}